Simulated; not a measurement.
{"formula": "La3YO6", "space_group": "R-3", "property": "doping limits", "method": {"name": "r²SCAN supercells of the charged native defects, at one k-point, corrected for their size, and set against HSE06's band edges", "program": "VASP 6.6.1, with our DFT code for the band edges and the permittivity, and pydefect 0.10.1 for the correction", "known_error": "Where two crystals' limits differed by 0.75 eV or more, the one with the lower value had reached the higher measured carrier density in 26 of 26 p-type pairs, mostly against three oxides, and 36 of 47 n-type ones, and in wide gaps the limits can be too hopeful by 0.7 eV or more."}, "notes": ["The limits are from vacancies of La, Y and O; interstitial La, Y and O; the antisites O on La, O on Y, La on O and Y on O. Net charges are in brackets, with any spin. With its electrons paired, each is taken at its usual charges, or, if it has none, at growing charges of both signs, up to one that is too great for it, and beyond 4 only as far as its ions' full charges lead. Unpaired electrons are tried where one of those states has a level for them. A listed state needn't be the defect's stable one anywhere in the gap, and at a high charge may include carriers that the host traps beside it. The supercell has 60 atoms, and its images lie 10.1 Å apart. There, at one mean-value k-point, away from Γ, VASP relaxed 104 defect structures with PBEsol, and then, with r²SCAN, each defect's best at each charge that it held. A relaxation stops, often at its first step in the second functional, once it is predicted to gain under 4 meV more in the first or 8 meV in the second, and that gain is counted. One that runs out of steps may have up to 50 meV left. The size correction (after Kumagai and Oba) uses a static permittivity of 14.9 to 16.6 by axis.", "A limit is the Fermi level at which the first of these native defects costs nothing, and says nothing of whether a dopant dissolves or is shallow.", "The remaining notes are on the crystal's structure and ground state.", "The gap in r²SCAN is typically 20 to 30% too narrow, by our tests."], "caution": "Some of these results are doubtful; see the notes after them.", "values": {"host_band_gap_eV": 5.38, "p_type_limit_above_valence_band_eV": 0.76, "n_type_limit_below_conduction_band_eV": 0.13, "growth_for_these_limits": "the best for each doping", "are_only_lower_bounds": true}, "structure": {"cell": {"a": 10.145, "c": 11.787}, "sites": [["La", "18f", 0.0384, 0.2661, 0.2089], ["Y", "3a", 0, 0, 0], ["Y", "3b", 0, 0, 0.5], ["O", "18f", 0.0274, 0.1845, 0.8776], ["O", "18f", 0.0303, 0.2121, 0.4056]], "relaxed_in": "r²SCAN", "starting_structure": "a calculated one from the Alexandria database"}, "ground_state": {"method": "r²SCAN", "program": "our DFT code", "energy_above_hull_meV_per_atom": 4, "magnetic_order": "none"}, "notes_on_the_results": {"notes": ["Aligned by the mean electrostatic potential, HSE06's valence-band top lies 0.69 eV below r²SCAN's, and its conduction-band bottom 0.36 eV above r²SCAN's, whose gap is 4.34 eV with the supercell's settings. The chemical potentials are bounded by the crystal's competing phases, calculated in our DFT code with r²SCAN at 0 K, and by O₂ at 1000 K and 1 bar, with free energies from CODATA and the NIST-JANAF tables. Any lower form of its own formula is ignored. These energies put the crystal 4 meV per atom above its competing phases of other formulas, which is within the functional's error, so it is taken as level with them, which narrows the chemical potentials' range or fixes them.", "p-type limit: 0.76 eV, counted from the valence-band top into the gap. With the Fermi level there, the O vacancy (2+) costs nothing. This is with chemical potentials, counted from the elements at 0 K, of −7.56 eV for La, −8.03 eV for Y and −1.10 eV for O, in equilibrium with O₂ gas at 1000 K and 1 bar, solid La₂O₃ from the Materials Project and solid Y₂O₃ from the Materials Project.", "In that growth, with the Fermi level at the valence-band top, the formation energies, in the order in which the donors would pin it, are −1.52 eV for the O vacancy (2+), −2.04 eV for interstitial Y (3+), −1.27 eV for interstitial La (3+), −1.73 eV for Y on O (5+), −1.47 eV for La on O (5+), 0.51 eV for Y on O (4+, spin 1/2), 0.84 eV for La on O (4+, spin 1/2), 1.95 eV for interstitial Y (2+, spin 1/2), 2.61 eV for interstitial La (2+, spin 1/2), 3.96 eV for Y on O (3+), 1.42 eV for the O vacancy (+, spin 1/2), 4.31 eV for La on O (3+), 8.08 eV for Y on O (2+, spin 1/2), 8.20 eV for La on O (2+, spin 1/2), 5.75 eV for O on Y (+), 6.97 eV for O on La (+), 12.54 eV for La on O (+, spin 1) and 12.71 eV for Y on O (+, spin 1). Around the O vacancy (2+), its nearest Y (at first 2.30 Å away) moves about 0.25 Å outwards, and its 3 nearest La (at first 2.37 to 2.52 Å away) move about 0.2 Å outwards.", "n-type limit: 0.13 eV, counted from the conduction-band bottom into the gap. With the Fermi level there, interstitial O (2−) costs nothing. This is with chemical potentials, counted from the elements at 0 K, of 0.00 eV for La, −0.47 eV for Y and −6.14 eV for O, in equilibrium with elemental La, solid La₂O₃ from the Materials Project and solid Y₂O₃ from the Materials Project.", "In that growth, with the Fermi level at the conduction-band bottom, the formation energies, in the order in which the acceptors would pin it, are −0.26 eV for interstitial O (2−), 1.82 eV for O on La (5−), 1.14 eV for the La vacancy (3−), 1.22 eV for the Y vacancy (3−), 2.45 eV for O on Y (5−), 4.10 eV for La on O (4−, spin 1/2), 4.11 eV for Y on O (4−, spin 3/2), 3.84 eV for La on O (3−, spin 2), 5.15 eV for O on La (4−, spin 1/2), 4.11 eV for Y on O (3−, spin 2), 5.52 eV for O on Y (4−, spin 1/2), 3.83 eV for La on O (2−, spin 1/2), 4.13 eV for Y on O (2−, spin 5/2), 7.33 eV for O on La (3−), 7.60 eV for O on Y (3−), 5.31 eV for the Y vacancy (2−, spin 1/2), 5.83 eV for the La vacancy (2−, spin 1/2), 3.59 eV for interstitial O (−, spin 1/2), 4.13 eV for La on O (−), 4.68 eV for Y on O (−), 11.12 eV for O on La (2−, spin 1/2), 11.15 eV for O on Y (2−, spin 1/2), 14.87 eV for O on La (−) and 14.95 eV for O on Y (−). Where a defect costs more at a greater charge, by these energies it never takes that charge with the Fermi level in the gap. Interstitial O (2−) has 1 Y at 2.23 Å, 3 La at 2.44 Å and 3 O at 2.71 Å.", "HSE06 often falls short in a gap this wide. DD-RSH-CAM, a hybrid whose exact exchange follows the crystal's screening in r²SCAN, puts the band edges 6.7 eV apart, by our DFT code and without spin–orbit coupling. In oxides that is often 0.5 eV or more too wide. With its edges in place of HSE06's, the same defects would give a p-type limit of 1.64 eV and an n-type limit of 0.57 eV. In our tests on four oxides and nitrides, published n-type limits lay within about 0.2 eV of DD-RSH-CAM's, and three p-type ones between the two hybrids'.", "O on La (3+), O on La (2+), O on Y (3+) and O on Y (2+) are left out, since each doesn't hold that charge here, and takes electrons from the valence band or from distant atoms. Whether a defect holds a charge was tested only in PBEsol or r²SCAN, so a state that is left out might be held with the Fermi level between r²SCAN's band edge and HSE06's. A hole or an electron in a wide orbital that is made of a band's own states is taken to move with that band's edge from r²SCAN to HSE06. The formation energies above include that change, which is 1.37 eV for O on La (+) and 0.69 eV for the La vacancy (2−, spin 1/2).", "A separate study of La on Y found a state at a charge of −1 that isn't counted here. In the same growth it would put the n-type limit at 0.34 eV, so the one that is given may be too hopeful.", "The remaining notes are on the crystal's structure and ground state.", "Learned potentials relaxed some other structures of this formula and put them higher, and DFT didn't calculate them, so one may still be lower."]}, "run_times": {"this_property": ["Our DFT code, r²SCAN single point (20 atoms, 32 k-points): 11 s on 4 vCPUs (Intel Xeon 6975P-C).", "Our DFT code, HSE06 single point with band energies (20 atoms, 3×3×3 k-mesh, bands at 1 k-point): 72 s on 16 vCPUs (AMD EPYC).", "Our DFT code, r²SCAN single point with band energies (20 atoms, 54 k-points, bands at 4 k-points): 6 s on 16 vCPUs (AMD EPYC).", "Our DFT code, r²SCAN DFPT Γ-point phonons, permittivity and Born charges with their ground state (20 atoms, 32 k-points, further k-points of its own for the field's response): 32 s on 16 vCPUs (AMD EPYC).", "pydefect, finite-size charge corrections, 158 runs: 2 to 3 s each on 4 vCPUs (AMD EPYC), summing to 5.7 min.", "Our DFT code, r²SCAN DFPT permittivity and Born charges with their ground state (20 atoms, 32 k-points, further k-points of its own for the field's response): 14 s on 16 vCPUs (AMD EPYC).", "Our DFT code, RPA@r²SCAN dielectric matrix at one q-point with its ground state (20 atoms, 4 k-points, 1,461 empty bands, 150 eV screening cutoff): 40 s on 16 vCPUs (Intel Xeon).", "Our DFT code, DD-RSH-CAM single point (20 atoms, 3×3×3 k-mesh): 41 s on 16 vCPUs (AMD EPYC).", "Our DFT code, DD-RSH-CAM's screened stand-in single point with band energies (20 atoms, 3×3×3 k-mesh, bands at 1 k-point): 72 s on 16 vCPUs (AMD EPYC).", "Its runs, timed or not, include those on the perfect crystal, and any on an element, but not those behind its hull of competing phases."]}}